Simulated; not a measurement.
{"formula": "Na2PuBr5", "space_group": "Cmcm", "property": "band gap", "method": {"name": "HSE06, without phonons or spin–orbit coupling", "program": "dft", "known_error": "We have no test on such magnets, and in our tests on four magnetic dioxides of actinides HSE06 missed the measured gap by 0.3 eV on average."}, "notes": ["The least direct gap is taken within one spin.", "Spin–orbit coupling, which is left out, splits a partly filled f shell, and may change this gap markedly.", "Coordinates of k are in the reciprocal axes of the conventional cell.", "The remaining notes are on the crystal's structure and ground state.", "A partly filled 5f shell has several states in r²SCAN, and a calculation can end in one that is up to 0.1 eV per atom above the lowest, with another gap and another ranking of the magnetic orders.", "r²SCAN puts the filled 5f levels of plutonium too high and the empty ones too low, so the real gap may be much wider than r²SCAN's, as it was by 1.5 to 2 eV in our tests of three dioxides.", "r²SCAN+rVV10 can choose the wrong magnetic order, or give one to a crystal that really has none."], "caution": "The crystal's structure or ground state is in some doubt; see the notes after the results.", "values": {"band_gap_eV": 3.5, "gap_type": "indirect, but nearly direct", "valence_top_at": "Γ", "conduction_bottom_at": "zone-boundary point k = (0.5, 0.5, 0)", "least_direct_gap_eV": 3.53, "least_direct_gap_at": "zone-boundary point k = (0.5, 0.5, 0)", "band_gap_with_spin_orbit_eV": null}, "structure": {"cell": {"a": 5.751, "b": 13.723, "c": 14.216}, "sites": [["Na", "8f", 0, 0.1533, 0.0543], ["Pu", "4c", 0, 0.8013, 0.25], ["Br", "4c", 0, 0.2561, 0.25], ["Br", "8f", 0, 0.0469, 0.6198], ["Br", "8f", 0, 0.323, 0.584]], "relaxed_in": "r²SCAN+rVV10", "starting_structure": "a calculated one from the Alexandria database"}, "ground_state": {"method": "r²SCAN+rVV10", "program": "dft", "energy_above_hull_meV_per_atom": 77, "band_gap_eV": 0.94, "band_gap_with_spin_orbit_eV": 0.88, "magnetic_order": "ferromagnetic", "kind_of_order_is_decided_in_this_method": false}, "notes_on_the_results": {"notes": ["Both edges belong to the majority spin.", "HSE06 with spin–orbit coupling isn't set up here for magnets. The change that the coupling makes in r²SCAN+rVV10 would leave a gap of 3.43 eV, but what it does to this partly filled shell there needn't hold in HSE06.", "The remaining notes are on the crystal's structure and ground state.", "The ground state's moments on plutonium are the spins alone, without the orbital moments that spin–orbit coupling brings. The real moments on plutonium, and their order, may be quite different, or they may vanish.", "The magnetic order is undecided, since the lowest states are too close to rank with confidence."]}, "run_times": {"this_property": ["HSE06 single point with band energies, 2 runs (16 atoms, 24 k-points, bands at 5 k-points, spin-polarised): 7.5 to 9.5 min each on 32 vCPUs (Intel Xeon).", "PBEsol+U single point, 2 runs (16 atoms, 9 k-points, spin-polarised): 21 to 29 s each on 4 vCPUs (Intel Xeon).", "PBEsol+U search for the lowest filling of the orbitals (16 atoms, 9 k-points, spin-polarised, light settings): 94 s on 4 vCPUs (Intel Xeon).", "Together these used 9.2 vCPU-hours."]}}